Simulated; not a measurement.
{"title": "On amorphous HfOF₂, one Hf atom takes 3 H in exchange for the surface's halide", "sort": "ligand exchange", "process": "A model of a step in thermal atomic layer etching. Materials and reagents are varied systematically, so this pair needn't be a known or workable etch.", "surface": "amorphous HfOF₂. The reacting atom is one of the top Hf atoms, chosen for its bonds to F. As prepared it has 6 F as neighbours, of which 1 F is terminal. But the starting surface here is a rebuilt form that a search found, 0.24 eV below the prepared one in r²SCAN+rVV10, in which the Hf atom has moved 2.1 Å and has 6 F and 1 O as neighbours.", "notation": "Each energy is that of its equation's right side less the left, so it's negative where energy is released. What isn't in square brackets is a gas.", "series": [{"series": "On fluorides and fluorinated surfaces, a metal atom takes 3 H in exchange for the surface's halide", "what_changes": "the surface", "here": "amorphous HfOF₂"}, {"series": "On amorphous HfOF₂, one Hf atom takes 3 of an anionic ligand in exchange for the surface's halide", "what_changes": "the ligand", "here": "H"}, {"series": "On amorphous HfOF₂, one Hf atom takes one H after another", "what_changes": "their number", "here": 3}], "method": {"slab": "The slab is the lowest of 16 melts that were quenched within about 25 ps by the learned potential PET-MAD with D3(BJ). Both its sides were relaxed in r²SCAN+rVV10 before its lowest atoms were held. For this record DFT relaxed all but the 36 held atoms of the slab's 104 (Hf₂₆O₂₆F₅₂), in a periodic cell of 11.80 by 11.80 Å at 90° (1.39 nm²) that is 32.5 Å high.", "dft": "Plane-wave PAW DFT in our DFT code, with a cutoff of 570 eV (around which the plane waves fade out), the Γ point alone, Gaussian smearing of 0.02 eV and a dipole correction. Each gas is one molecule in a box, at the same cutoff. Structures were converged on r²SCAN+rVV10's own forces, to 0.03 eV/Å unless a doubt says otherwise, by our optimiser, in which a learned potential only chooses the next point. Each energy is then a single point with a search for lower electronic states, magnetic ones included. The values in HSE06-D3(BJ), rev-vdW-DF2, RPBE and ωB97M-V are such single points on r²SCAN+rVV10's structures, and not those methods' own minima or saddles. RPBE has no dispersion term, so can put a state that dispersion binds, as it does a large adsorbed molecule, far too high.", "search": "Each changed surface was searched with the potential PET-MAD-S 1.6, learned from r²SCAN without spin, with D3(BJ) added, in 432 to 624 relaxations from random starts, short hot dynamics, ligands placed anew and hops of anions. Only forms in which every ligand is whole and bonded to the reacting atom, and no other metal atom has moved by over 1.6 Å, were counted. Those counts include a deeper search, from new starts and with more moves of anions, for the surface with 2 H on its Hf atom and 2 F fewer, the surface with 3 H on its Hf atom and 3 F fewer and the surface without its Hf atom and 4 F. The vacancy was also searched without the limit on moves, which gained 0.1 eV at most. More starts were then made from these states' forms and their relatives' (with other ligands, or more or fewer, on this slab or a like one), and most were first relaxed and ranked with a second learned potential. Such a start led DFT to the given form of [the starting surface], [the surface with 2 H on its Hf atom and 2 F fewer] and [the surface with 3 H on its Hf atom and 3 F fewer]. This record's counts and times leave out that ranking, and the starts that weren't kept. Molecules' shapes and spins were searched with the learned potential OrbMol-v2. DFT relaxed the lowest one or few of each, and its own lowest is given. A lower form may exist."}, "known_errors": ["This sort missed our check against the temperatures at which chlorosilanes and TiCl₄ begin to etch fluoride powders, which tests only an order. Over 17 cases, the energy of an atom's whole removal from one flat face in r²SCAN+rVV10 put 28 of 38 like pairs (74%) in the measured order, where the mark was 75% and chance gives 50%. Those cases rest on seven slabs, and no other ligand or sort of surface was tested.", "A search with twice the effort and another seed led DFT to a form of one of the changed surfaces over 0.1 eV lower in 11 of 46 repeated cases (by up to 1.33 eV). Those repeats were made without any deeper search. On halides, slabs with 1.5 to 2.1 times the atoms changed 12 cases' energies by 0.076 eV on average (2.1% of their mean size), and by at most 0.22. VASP, on the same structures and where it found the same total moments, changed 26 cases' energies by 0.035 eV on average (1.3% of their mean size), and by at most 0.18. A finer k-mesh changed 24 cases' energies by 0.007 eV on average (0.2% of their mean size), and by at most 0.08.", "With two or more ligands on the atom, one search alone can miss a far lower form. ", "Molecules and crystals passed our check of the changes between like cases, against measured or tabulated enthalpies, which include the vibrations that these energies lack. r²SCAN+rVV10's mean errors, with their shares of the enthalpies' mean size, were 0.17 eV (5%) for 19 sublimations of halides, 0.10 eV (9%) for 13 gaseous dimers and adducts, 0.31 eV (33%) for 9 gas reactions that each exchange two to four F for Cl (half of it from InF₃ alone) and 0.33 eV (35%) for 4 reactions that form gaseous acetylacetonates. In the first two groups its values mostly lie above the enthalpies. On r²SCAN+rVV10's structures the four shares were 4, 8, 50 and 52% in HSE06-D3(BJ); 11, 10, 39 and 46% in rev-vdW-DF2; 43, 42, 41 and 53% in RPBE; 4, 5, 35 and 24% in ωB97M-V.", "Energies are electronic ones, extrapolated to no smearing, with no zero-point, thermal or entropy terms and no spin–orbit coupling. They hold for this slab and coverage, and the slab's size wasn't varied for this case.", "These are differences between minima. No barrier was calculated, nor any decomposition of the ligands, and each gas is the one written molecule, though some would condense or form larger ones."], "doubts": ["An amorphous surface has many unlike sites, and this is one site of one small model."], "values": [{"quantity": "energy to take up the last ligand from its acid", "definition": "[the surface with 2 H on its Hf atom and 2 F fewer] + H₂ → [the surface with 3 H on its Hf atom and 3 F fewer] + HF", "eV": {"r²SCAN+rVV10": 1.93, "HSE06-D3(BJ)": 1.62, "rev-vdW-DF2": 1.76, "RPBE": 1.49, "ωB97M-V": 1.83}, "agreement": "The 4 methods with dispersion agree on the sign, and span 0.31 eV, or 16% of r²SCAN+rVV10's value. RPBE, without dispersion, has the same sign as r²SCAN+rVV10."}, {"quantity": "energy for the atom to leave with its ligands", "definition": "[the surface with 3 H on its Hf atom and 3 F fewer] → [the surface without its Hf atom and 4 F] + HfH₃F", "eV": {"r²SCAN+rVV10": 4.23, "HSE06-D3(BJ)": 3.98, "rev-vdW-DF2": 3.61, "RPBE": 2.04, "ωB97M-V": 4.17}, "agreement": "The 4 methods with dispersion agree on the sign, and span 0.62 eV, or 15% of r²SCAN+rVV10's value. RPBE, without dispersion, has the same sign as r²SCAN+rVV10."}, {"quantity": "energy for the atom to leave as its plain halide", "definition": "[the starting surface] → [the surface without its Hf atom and 4 F] + HfF₄", "eV": {"r²SCAN+rVV10": 3.19, "HSE06-D3(BJ)": 2.64, "rev-vdW-DF2": 2.25, "ωB97M-V": 3.29}}, {"quantity": "energy of the whole removal from this site", "definition": "[the starting surface] + 3 H₂ → [the surface without its Hf atom and 4 F] + HfH₃F + 3 HF", "eV": {"r²SCAN+rVV10": 10.18, "HSE06-D3(BJ)": 9.03, "rev-vdW-DF2": 9.07, "RPBE": 6.7, "ωB97M-V": 9.82}, "agreement": "The 4 methods with dispersion agree on the sign, and span 1.15 eV, or 11% of r²SCAN+rVV10's value. RPBE, without dispersion, has the same sign as r²SCAN+rVV10."}, {"quantity": "energy to take up the last ligand from another reagent", "definition": "[the surface with 2 H on its Hf atom and 2 F fewer] + SiH₄ → [the surface with 3 H on its Hf atom and 3 F fewer] + SiH₃F", "eV": {"r²SCAN+rVV10": 0.77, "HSE06-D3(BJ)": 0.62, "rev-vdW-DF2": 0.66, "RPBE": 0.52, "ωB97M-V": 0.72}, "agreement": "The 4 methods with dispersion agree on the sign, and span 0.15 eV, or 19% of r²SCAN+rVV10's value. RPBE, without dispersion, has the same sign as r²SCAN+rVV10."}, {"quantity": "energy of the whole removal from this site by that reagent", "definition": "[the starting surface] + 3 SiH₄ → [the surface without its Hf atom and 4 F] + HfH₃F + 3 SiH₃F", "eV": {"r²SCAN+rVV10": 6.71, "HSE06-D3(BJ)": 6.04, "rev-vdW-DF2": 5.77, "ωB97M-V": 6.51}}], "notes": ["In the search for the surface with 2 H on its Hf atom and 2 F fewer, the learned potential met a form 1.27 eV below the given one, in which a ligand broke up or bonded to another atom than a metal's, and which DFT didn't calculate. That potential is unreliable where electrons pass to such a metal: it put a hydride on ZrF₄ 2.2 eV lower with its H moved to an F, which in r²SCAN+rVV10 is 2.7 eV higher.", "With 2 H, a form with a ligand on a neighbouring atom may lie lower.", "With 2 H, 1 H lies under the surface, and no way there was calculated. So that state's energy isn't that of binding on top.", "In the search for the surface with 3 H on its Hf atom and 3 F fewer, the learned potential met a form 0.86 eV below the given one, in which a ligand broke up or bonded to another atom than a metal's, and which DFT didn't calculate. That potential is unreliable where electrons pass to such a metal: it put a hydride on ZrF₄ 2.2 eV lower with its H moved to an F, which in r²SCAN+rVV10 is 2.7 eV higher.", "With 3 H, a form with a ligand on a neighbouring atom may lie lower."], "states": {"about": "All of these are r²SCAN+rVV10's, unless a key names another method. An atom's number is its place in the cell, and a bonded neighbour is any atom within about 1.3 times the sum of the covalent radii. A slab's gap and edges are those of the whole thin slab at its k-points, surface states and underside included, so they aren't the material's own. Where a molecule has no bound empty level, its LUMO is a state of its box. The dipole is the whole cell's, and is positive where its positive end is on top. Numbers differ from state to state. Positions are those of the reacting atom, its ligands and their bonded neighbours, or of the atoms around a vacancy, with the vacuum along +z.", "each": [{"state": "the starting surface", "formula": "Hf₂₆O₂₆F₅₂", "other_starts_relaxed_by_dft_lie_higher_by_eV": [0.24], "bonded_neighbours_Å": {"Hf59": "F48 1.88, F13 2.02, F25 2.12, F28 2.12, F46 2.13, F42 2.18, O89 2.20"}, "bonds_that_tie_it_to_the_surface_Å": {"Hf59": [2.02, 2.12, 2.12, 2.13, 2.18, 2.2]}, "bader_charges_e": {"Hf59": 2.86}, "gap_eV": {"r²SCAN+rVV10": 4.99, "HSE06-D3(BJ)": 6.2}, "band_edges_from_the_vacuum_eV": {"r²SCAN+rVV10": {"highest_filled": -8.75, "lowest_empty": -3.75}, "HSE06-D3(BJ)": {"highest_filled": -9.54, "lowest_empty": -3.34}}, "dipole_e_Å": -0.16, "positions_Å": "F13 4.50 -0.51 15.27; F25 7.27 -3.07 15.65; F28 6.74 0.88 15.06; F42 4.94 -2.58 16.37; F46 8.11 -1.32 14.35; F48 6.92 -0.79 17.37; Hf59 6.40 -1.14 15.60; O89 5.67 -2.30 13.86"}, {"state": "the surface with 2 H on its Hf atom and 2 F fewer", "formula": "Hf₂₆H₂O₂₆F₅₀", "other_starts_relaxed_by_dft_lie_higher_by_eV": [0.6, 0.69, 0.79, 0.79], "bonded_neighbours_Å": {"Hf57": "F46 1.88, F13 2.05, F28 2.13, F25 2.19, H104 1.96, H103 1.99, O87 2.19"}, "bonds_that_tie_it_to_the_surface_Å": {"Hf57": [2.05, 2.13, 2.19, 2.19]}, "ligands'_bonds_to_metal_atoms_Å": ["H: H103–Hf54 2.05, H103–Hf57 1.99", "H: H104–Hf54 1.96, H104–Hf57 1.96"], "rise_from_its_starting_place_Å": -0.06, "bader_charges_e": {"Hf57": 2.67, "H103": -0.57, "H104": -0.53, "sum over the ligands": -1.1}, "gap_eV": {"r²SCAN+rVV10": 4.45, "HSE06-D3(BJ)": 5.46}, "dipole_e_Å": -0.12}, {"state": "the surface with 3 H on its Hf atom and 3 F fewer", "formula": "Hf₂₆H₃O₂₆F₄₉", "other_starts_relaxed_by_dft_lie_higher_by_eV": [0.12, 0.39, 0.46, 0.75, 0.97, 1.07, 1.07], "bonded_neighbours_Å": {"Hf56": "F45 1.88, F27 2.17, F43 2.17, H103 1.91, H102 1.97, H104 1.98, O86 2.17"}, "bonds_that_tie_it_to_the_surface_Å": {"Hf56": [2.17, 2.17, 2.17]}, "ligands'_bonds_to_metal_atoms_Å": ["H: H102–Hf53 2.03, H102–Hf56 1.97", "H: H103–Hf50 2.08, H103–Hf56 1.91", "H: H104–Hf50 2.00, H104–Hf56 1.98"], "rise_from_its_starting_place_Å": -0.03, "bader_charges_e": {"Hf56": 2.56, "H102": -0.53, "H103": -0.54, "H104": -0.55, "sum over the ligands": -1.62}, "gap_eV": {"r²SCAN+rVV10": 4.52, "HSE06-D3(BJ)": 5.54}, "band_edges_from_the_vacuum_eV": {"r²SCAN+rVV10": {"highest_filled": -8.21, "lowest_empty": -3.69}, "HSE06-D3(BJ)": {"highest_filled": -8.81, "lowest_empty": -3.26}}, "dipole_e_Å": -0.1, "positions_Å": "F27 6.72 0.83 15.06; F43 8.19 -1.43 14.38; F45 6.79 -1.01 17.40; Hf50 3.68 -2.52 14.73; Hf53 7.57 -3.24 13.56; Hf56 6.38 -1.24 15.57; O86 5.67 -2.28 13.81; H102 7.08 -3.08 15.51; H103 4.56 -0.73 15.32; H104 5.07 -2.60 16.17"}, {"state": "H₂", "formula": "H₂", "bonded_neighbours_Å": {"H1": "H2 0.74"}, "bader_charges_e": {"H1": 0.0, "H2": 0.0}}, {"state": "HF", "formula": "HF", "bonded_neighbours_Å": {"H1": "F2 0.92"}, "bader_charges_e": {"H1": 0.72, "F2": -0.72}}, {"state": "the surface without its Hf atom and 4 F", "formula": "Hf₂₅O₂₆F₄₈", "other_starts_relaxed_by_dft_lie_higher_by_eV": [0.02, 0.18, 0.25, 0.31], "bonded_neighbours_Å": {"O84": "Hf52 2.00, Hf49 2.10, Hf50 2.25", "F23": "Hf49 1.91", "Hf52": "F45 1.90, F11 2.25, O84 2.00, O91 2.01, O81 2.18, O86 2.30", "F26": "Hf61 1.88", "Hf49": "F23 1.91, F5 2.12, O99 2.01, O85 2.07, O84 2.10, O98 2.19", "Hf61": "F26 1.88, F47 2.04, F34 2.06, F6 2.07, F33 2.09, F9 2.13, F17 2.20", "F44": "Hf70 1.89", "Hf54": "O81 2.01, O96 2.01, O99 2.02, O94 2.08, F24 2.04, F36 2.16"}, "gap_eV": {"r²SCAN+rVV10": 5.14, "HSE06-D3(BJ)": 6.32}, "dipole_e_Å": -0.27, "positions_Å": "F23 4.69 -2.60 16.43; F26 7.35 1.70 15.04; F44 -0.54 -2.48 16.90; Hf49 3.75 -2.59 14.77; Hf52 7.45 -3.10 13.52; Hf54 4.78 -5.40 12.50; Hf61 6.44 1.83 13.40; O84 5.61 -2.37 13.82"}, {"state": "HfH₃F", "formula": "HfH₃F", "bonded_neighbours_Å": {"Hf1": "H2 1.83, H4 1.83, H3 1.83, F5 1.86"}, "bader_charges_e": {"Hf1": 2.34, "H2": -0.56, "H3": -0.56, "H4": -0.56, "F5": -0.68}, "homo_lumo_gap_eV": {"r²SCAN+rVV10": 4.92, "HSE06-D3(BJ)": 5.87}, "positions_Å": "Hf1 7.86 8.14 8.00; H2 6.52 8.11 9.23; H3 7.60 9.48 6.78; H4 8.03 6.52 7.17; F5 9.46 8.49 8.90"}, {"state": "HfF₄", "formula": "HfF₄", "bonded_neighbours_Å": {"Hf1": "F5 1.89, F2 1.89, F4 1.89, F3 1.89"}, "bader_charges_e": {"Hf1": 2.78, "F5": -0.69}}, {"state": "SiH₄", "formula": "SiH₄", "bonded_neighbours_Å": {"Si1": "H2 1.48, H4 1.48, H3 1.48, H5 1.48"}, "bader_charges_e": {"Si1": 2.77, "H5": -0.69}}, {"state": "SiH₃F", "formula": "SiH₃F", "bonded_neighbours_Å": {"Si1": "H3 1.48, H2 1.48, H4 1.48, F5 1.60"}, "bader_charges_e": {"Si1": 2.96, "H4": -0.7, "F5": -0.87}}]}, "run_times": ["r²SCAN+rVV10 relaxation in our DFT code, with the learned potential PET-MAD choosing the steps, 27 runs (99 to 104 atoms): 48 to 323 s each on 16 vCPUs (AMD EPYC, AMD EPYC 9755, Intel Xeon, Intel Xeon 6975P-C).", "r²SCAN+rVV10 single point in our DFT code, with a search for lower electronic states, 27 runs (99 to 104 atoms): 107 to 368 s each on 16 vCPUs (AMD EPYC, AMD EPYC 9755, Intel Xeon, Intel Xeon 6975P-C).", "search for low forms with the learned potential PET-MAD and D3(BJ), 9 runs (99 to 104 atoms): 1,495 to 4,129 s each on 16 vCPUs (AMD EPYC).", "search for low forms with the learned potential PET-MAD and D3(BJ) (104 atoms): 1,740 s on 32 vCPUs (AMD EPYC).", "rev-vdW-DF2 single point in our DFT code, with a search for lower electronic states, 5 runs (99 to 104 atoms): 53 to 137 s each on 16 vCPUs (AMD EPYC, AMD EPYC 9755).", "RPBE single point in our DFT code, with a search for lower electronic states, 5 runs (99 to 104 atoms): 50 to 140 s each on 16 vCPUs (AMD EPYC, AMD EPYC 9755, Intel Xeon).", "HSE06-D3(BJ) single point in our DFT code, with a search for lower electronic states, 3 runs (104 atoms): 21 to 24 s each on one H100.", "ωB97M-V single point in our DFT code, with a search for lower electronic states, 3 runs (104 atoms): 55 to 62 s each on one H100.", "search for a molecule's low forms with the learned potential OrbMol-v2, 6 runs (2 to 5 atoms): 13 to 20 s each on 8 vCPUs (AMD EPYC, Intel Xeon).", "r²SCAN+rVV10 relaxation of a molecule in our DFT code, with the learned potential OrbMol-v2 choosing the steps, 6 runs (2 to 5 atoms): 10 to 37 s each on 16 vCPUs (AMD EPYC).", "r²SCAN+rVV10 single point of a molecule in our DFT code, with a search for lower electronic states, 6 runs (2 to 5 atoms): 32 to 119 s each on 8 vCPUs (AMD EPYC).", "rev-vdW-DF2 single point of a molecule in our DFT code, with a search for lower electronic states, 6 runs (2 to 5 atoms): 16 to 40 s each on 8 vCPUs (AMD EPYC).", "RPBE single point of a molecule in our DFT code, with a search for lower electronic states, 6 runs (2 to 5 atoms): 8 to 20 s each on 8 vCPUs (AMD EPYC).", "HSE06-D3(BJ) single point of a molecule in our DFT code, with a search for lower electronic states, 5 runs (2 to 5 atoms): 19 to 42 s each on 8 vCPUs (AMD EPYC).", "ωB97M-V single point of a molecule in our DFT code, with a search for lower electronic states, 4 runs (2 to 5 atoms): 66 to 215 s each on 8 vCPUs (AMD EPYC).", "HSE06-D3(BJ) single point in our DFT code, with a search for lower electronic states, 2 runs (99 atoms): 599 to 848 s each on 16 vCPUs (AMD EPYC, Intel Xeon).", "ωB97M-V single point in our DFT code, with a search for lower electronic states, 2 runs (99 atoms): 1,665 to 1,842 s each on 16 vCPUs (AMD EPYC).", "a run of our DFT code that needed more memory (5 atoms): 113 s on 8 vCPUs (AMD EPYC).", "ωB97M-V single point of a molecule in our DFT code, with a search for lower electronic states (5 atoms): 19 s on one H200.", "HSE06-D3(BJ) single point of a molecule in our DFT code, with a search for lower electronic states (5 atoms): 11 s on one H200.", "ωB97M-V single point of a molecule in our DFT code, with a search for lower electronic states (5 atoms): 17 s on one H100."]}